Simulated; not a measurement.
{"formula": "GdTa3O9", "space_group": "C2/m", "property": "lattice thermal conductivity", "of": {"temperature_K": 600}, "method": {"name": "the phonons' Boltzmann equation with three-phonon, four-phonon and isotope scattering but none by spins, and wave-like tunnelling between branches, on forces from r²SCAN", "program": "The DFT code, phono3py 4.13 and FourPhonon 1.3, with our own scripts for the force constants", "known_error": "In our test of r²SCAN near 300 K on 7 crystals with such strongly damped phonons, it was typically a factor of 1.4 from the measured value, and mostly too low. None of those was a metal or a magnet, or held hydrogen."}, "notes": ["The crystal is taken as perfectly ordered, and any mixing of its elements on one kind of site, as in a solid solution, would usually lower the conductivity, and greatly if their masses differ widely.", "The conductivity is a mean over directions, for the perfect lattice as it is at 0 K, whether or not that survives to this temperature.", "The force constants were fitted to the forces in 70 randomly displaced supercells, with Born charges found by perturbation theory with PBEsol, on the crystal as relaxed in that.", "The forces are those of the antiferromagnetic state that was calculated, at 0 K. Heat that the spins carry is left out, and so is their scattering of phonons. That scattering would lower the lattice's part, above all where the spins are disordered. In our test at 300 K, MnF₂, MnO and MnTe, and NiO and Fe₂O₃ with a U, came out at 0.7 to 1.4 times their measured conductivities, but Cr₂O₃ at 3.4 times.", "The strongest bonds set the cubic forces' share, which says little of a loosely held atom.", "The carriers' medians are weighted by the heat that each mode carries, and that of the free path needn't be the product of the other two. These medians follow whichever modes still carry the heat, so more scattering can raise them.", "Branches are counted from the lowest at each wavevector.", "The phonons' mesh has 210 wavevectors, and a listed mode's share of the heat is that of all its equivalent wavevectors together. The modes nearest Γ also stand for the longer waves that the mesh misses, so their shares, and those of the lowest frequencies, depend on the mesh.", "Tunnelling between branches is in the conductivity, and is left out of the shares of the heat and of the medians.", "An element's sites are numbered in the order in which the structure lists them.", "The heat capacity and the diffusivity too are the vibrations' alone.", "Wavevectors q are in the reciprocal axes of the conventional cell.", "The values leave out spin–orbit coupling.", "The remaining notes are on the crystal's structure and ground state.", "The gap in r²SCAN is typically 20 to 30% too narrow, by our tests.", "r²SCAN can choose the wrong magnetic order, or give one to a crystal that really has none."], "caution": "Some of these results are doubtful; see the notes after them.", "structure": {"cell": {"a": 12.458, "b": 7.551, "c": 6.496, "beta": 94.52}, "sites": [["Gd", "4i", 0.2324, 0, 0.5532], ["Ta", "4e", 0.25, 0.25, 0], ["Ta", "8j", 0.034, 0.2478, 0.2634], ["O", "4i", 0.0417, 0, 0.211], ["O", "4i", 0.2274, 0, 0.9182], ["O", "4i", 0.4265, 0, 0.689], ["O", "8j", 0.0901, 0.214, 0.5697], ["O", "8j", 0.0917, 0.2895, 0.953], ["O", "8j", 0.2086, 0.2129, 0.2823]], "relaxed_in": "r²SCAN", "starting_structure": "a calculated one from the Alexandria database"}, "values": {"conductivity_W_per_m_K": 2.8, "conductivity_by_axis_W_per_m_K": {"a": 2.6, "b": 3.3, "c": 2.6}, "principal_conductivities_W_per_m_K": [2.2, 2.9, 3.3], "isotopically_pure_conductivity_W_per_m_K": 2.8, "conductivity_in_100_nm_grains_W_per_m_K": 2.5, "conductivity_by_axis_within_one_100_nm_grain_W_per_m_K": {"a": 2.2, "b": 3.1, "c": 2.3}, "frequency_below_which_heat_is_carried_in_100_nm_grains_cm-1": {"50%": 72, "90%": 465}, "percent_of_heat_by_the_lowest_three_branches_in_100_nm_grains": 50, "lattice_thermal_diffusivity_mm2_per_s": 0.87, "isochoric_heat_capacity_MJ_per_m3_K": 3.25, "heat_carriers": {"median_free_path_nm": 10, "median_speed_km_per_s": 2.8, "median_lifetime_ps": 3.3, "percent_of_heat_capacity_that_carries_half_the_heat": 0.68}, "frequency_below_which_heat_is_carried_cm-1": {"50%": 65, "90%": 392}, "percent_of_heat_by_frequency_cm-1": {"0 to 100": 67, "100 to 200": 17, "200 to 300": 4, "300 to 400": 3, "400 to 500": 2, "500 to 600": 2, "over 600": 5}, "percent_of_heat_by_branch": {"1": 19, "2": 25, "3": 14, "4": 4, "5": 2, "6": 2, "7 to 78": 35}, "modes_that_carry_the_most_heat": [{"branch": 2, "at": "q = (1/3, 0, 0)", "equivalent_wavevectors": 2, "frequency_cm-1": 31, "speed_km_per_s": 3.4, "lifetime_ps": 28, "percent_of_heat": 4.8}, {"branch": 2, "at": "q = (0, 0, 1/7)", "equivalent_wavevectors": 2, "frequency_cm-1": 25, "speed_km_per_s": 3.5, "lifetime_ps": 30, "percent_of_heat": 4.0}, {"branch": 3, "at": "q = (0, 0, 1/7)", "equivalent_wavevectors": 2, "frequency_cm-1": 46, "speed_km_per_s": 6.2, "lifetime_ps": 9.0, "percent_of_heat": 3.8}, {"branch": 2, "at": "q = (0, 1/5, 0)", "equivalent_wavevectors": 2, "frequency_cm-1": 27, "speed_km_per_s": 2.8, "lifetime_ps": 27, "percent_of_heat": 3.1}, {"branch": 1, "at": "q = (1/3, 1/5, 0)", "equivalent_wavevectors": 4, "frequency_cm-1": 40, "speed_km_per_s": 3.1, "lifetime_ps": 13, "percent_of_heat": 3.0}, {"branch": 3, "at": "q = (0, 1/5, 1/7)", "equivalent_wavevectors": 4, "frequency_cm-1": 68, "speed_km_per_s": 5.3, "lifetime_ps": 4.2, "percent_of_heat": 2.7}, {"branch": 1, "at": "q = (0, 0, 1/7)", "equivalent_wavevectors": 2, "frequency_cm-1": 22, "speed_km_per_s": 2.9, "lifetime_ps": 28, "percent_of_heat": 2.6}, {"branch": 3, "at": "q = (0, 1/5, 0)", "equivalent_wavevectors": 2, "frequency_cm-1": 58, "speed_km_per_s": 5.9, "lifetime_ps": 4.8, "percent_of_heat": 2.3}], "heat_capacity_weighted_anharmonic_linewidth_percent_of_frequency": 5.7, "cubic_forces_at_classical_thermal_displacements_percent_of_harmonic": 17, "four_phonon_percent_of_heat_carrying_phonons_scattering": 9, "tunnelling_percent_of_conductivity": 36}, "ground_state": {"method": "r²SCAN", "program": "dft", "energy_above_hull_meV_per_atom": 14, "magnetic_order": "antiferromagnetic"}, "notes_on_the_results": {"notes": ["The direction of the lowest principal value lies 39° from the normal to b and c.", "The conductivity would be 6% higher without four-phonon scattering, and unchanged in the relaxation-time approximation.", "Our own correction for the longest sound waves, which phono3py's mesh samples poorly, gives 11% of the conductivity.", "The grains' walls are taken to scatter every phonon. The conductivity in grains includes 1.0 W/(m K) of tunnelling, which was calculated again with the walls' scattering added to the modes' widths. The values by axis within one grain include tunnelling.", "Tunnelling isn't calculated again for the mean values without four-phonon scattering and with one isotope of each element, but is held at 1.0 W/(m K).", "By the fitted force constants, the lowest optical mode at Γ is 60 cm⁻¹, moving the atoms mostly along b, with 96% of its kinetic energy on Ta (71% on Ta1 and 25% on Ta2); and the lowest mode of the waves that double the cell, at the zone-boundary point q = (1, 0, 0), is 41 cm⁻¹, moving the atoms mostly along b, with 84% of its kinetic energy on Ta (82% on Ta1) and 12% on Gd. A mode can be low because its atoms are heavy, so these shares needn't show which atom is held most loosely.", "At 600 K its phonons are strongly damped. Heat then also shifts their frequencies, which is left out, and can change the value by a third or more.", "A separate calculation of its harmonic spectrum, by frozen waves, found no imaginary mode at its own wavevectors.", "The remaining notes are on the crystal's structure and ground state.", "The crystal lies 14 meV per atom above another structure of this formula, one from the Materials Project in space group P2_1/m."]}, "run_times": {"this_property": ["Drawing of randomly displaced supercells: 4 s on 4 vCPUs (AMD EPYC).", "r²SCAN single point, 74 runs (spin-polarised): from 15 s (78 atoms, 2 k-points) to 1.8 min (130 atoms, 2×2×2 k-mesh) on 16 vCPUs (AMD EPYC), summing to 52 min.", "PBEsol single point (26 atoms, 30 k-points, spin-polarised): 32 s on 4 vCPUs (AMD EPYC).", "PBEsol single point (26 atoms, 126 k-points, spin-polarised): 32 s on 16 vCPUs (AMD EPYC).", "PBEsol relaxation (26 atoms, 30 k-points, spin-polarised, 6 steps): 20 s on 16 vCPUs (AMD EPYC).", "PBEsol single point with band energies, 4 runs (26 atoms, 126 k-points, spin-polarised): from 35 s (bands at 15 k-points) to 48 s (bands at 77 k-points) on 16 vCPUs (AMD EPYC), summing to 2.8 min.", "PBEsol DFPT permittivity and Born charges with their ground state (26 atoms, 50 k-points, further k-points of its own for the field's response, spin-polarised): 2.0 min on 16 vCPUs (AMD EPYC).", "phono3py and FourPhonon, phonon Boltzmann transport with three-phonon scattering and randomly sampled four-phonon processes, after a fit of force constants to given forces (26 atoms, 210 three-phonon q-points): 6.0 min on 16 vCPUs (Intel Xeon).", "Together these used 17 vCPU-hours."]}}